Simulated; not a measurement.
{"series": "Capture at the (+2/+1) level of P on an anion's site, in several hosts", "what_changes": "the host", "about": "These values are gathered from the members' own records, and the series may have further members that aren't given here. A pair of members is compared in the methods that have both. The methods disagree on it if two put it in opposite orders, each by more than any stated margin, and it's otherwise too close to tell if one is within that margin. Signs are counted likewise. A percentage is null where the mean size is within the margin. Agreement between methods doesn't show that they're right.", "quantities": [{"quantity": "the level above the valence band, in eV", "methods_and_checks": ["DFT, in supercells of 120 to 224 sites, with the screened hybrid HSE06, r²SCAN with 1/ε∞ of exact exchange (DD-r²SCAN), the middle-range hybrid HISS and plain r²SCAN. Each has its own band edges and its own curves, along the line between the two charges' minima. A small v is a vacancy. HSE06's levels passed their lab check, missing 55 measured ones, mostly in Si, Ge and GaN, by 0.13 eV on average (10% of the gap), while HISS's and r²SCAN's failed it. HSE06's differences within a host missed by 0.14 eV, nearly their own mean size, its only three in oxides were about 0.4 eV too shallow, and no gate oxide or silicon nitride was checked."], "members": [{"member": "P_O in wurtzite ZnO", "note": "+2 is never the stable charge. +1 is never the stable charge.", "HSE06": 1.13, "DD-r²SCAN": 1.62, "HISS": 1.67, "r²SCAN": 0.31}, {"member": "P_O in bixbyite In₂O₃", "note": "+2 is never the stable charge. Its own record has further notes. In P_O(+2), P has left its site.", "HSE06": 1.54, "DD-r²SCAN": 2.05, "HISS": 2.03, "r²SCAN": 0.91}, {"member": "P_O in crystalline InGaZnO₄, with Ga and Zn ordered in rows", "note": "It lies on site 3 of O's 4 kinds (2 Ga and 2 Zn at a mean 2.03 Å in the crystal). +2 is never the stable charge.", "HSE06": 1.27, "DD-r²SCAN": 1.85, "HISS": 1.77}, {"member": "P_S in zinc-blende ZnS", "note": "+2 is never the stable charge. It's outside the gap in r²SCAN.", "DD-r²SCAN": 0.27, "HISS": 0.3, "r²SCAN": -0.34}, {"member": "P_N in wurtzite AlN", "note": "Its own record has further notes. It's outside the gap in r²SCAN.", "HSE06": 0.55, "DD-r²SCAN": 0.89, "HISS": 0.95, "r²SCAN": -0.21}, {"member": "P_O in monoclinic HfO₂", "note": "It lies on site 2 of O's 2 kinds (3 Hf at a mean 2.08 Å in the crystal). +2 is never the stable charge. Its own record has further notes. In P_O(+2), P has left its site. In P_O(+1), P has left its site.", "HSE06": 2.65, "DD-r²SCAN": 3.12, "HISS": 3.21, "r²SCAN": 1.94}, {"member": "P_N in β-Si₃N₄", "note": "It lies on site 1 of N's 2 kinds (3 Si at a mean 1.73 Å in the crystal). +1 is never the stable charge. Its own record has further notes.", "HSE06": 1.65, "DD-r²SCAN": 2.06, "HISS": 2.1, "r²SCAN": 0.89}, {"member": "P_O in rock-salt MgO", "note": "+2 is never the stable charge. Its own record has further notes.", "HSE06": 1.74, "DD-r²SCAN": 2.77, "r²SCAN": 0.77}, {"member": "P_O in α-Al₂O₃", "note": "+2 is never the stable charge. Its own record has further notes.", "HSE06": 2.77, "DD-r²SCAN": 3.86, "HISS": 3.37, "r²SCAN": 2.05}]}, {"quantity": "the mean of the two charges' relaxation energies, in eV", "methods_and_checks": ["DFT, in supercells of 120 to 224 sites, with the screened hybrid HSE06, r²SCAN with 1/ε∞ of exact exchange (DD-r²SCAN), the middle-range hybrid HISS and plain r²SCAN. Each has its own band edges and its own curves, along the line between the two charges' minima. A small v is a vacancy. These missed their lab check: 20 in HSE06, mostly in GaN, were too large by 0.17 eV on average (53% of their mean), as an offset and not a factor, though changes within a host were good to 28%."], "members": [{"member": "P_O in wurtzite ZnO", "note": "+2 is never the stable charge. +1 is never the stable charge.", "DD-r²SCAN": 0.93, "HISS": 0.98, "r²SCAN": 0.71}, {"member": "P_O in bixbyite In₂O₃", "note": "+2 is never the stable charge. Its own record has further notes. In P_O(+2), P has left its site.", "HSE06": 0.83, "DD-r²SCAN": 0.88, "HISS": 0.95, "r²SCAN": 0.72}, {"member": "P_O in crystalline InGaZnO₄, with Ga and Zn ordered in rows", "note": "It lies on site 3 of O's 4 kinds (2 Ga and 2 Zn at a mean 2.03 Å in the crystal). +2 is never the stable charge.", "HSE06": 0.98, "DD-r²SCAN": 1.04, "HISS": 1.09}, {"member": "P_S in zinc-blende ZnS", "note": "+2 is never the stable charge. HSE06's, DD-r²SCAN's and r²SCAN's rest on an extended curve.", "HISS": 0.75}, {"member": "P_N in wurtzite AlN", "note": "Its own record has further notes. r²SCAN's rests on an extended curve.", "HSE06": 2.12, "DD-r²SCAN": 2.23, "r²SCAN": 1.89}, {"member": "P_O in monoclinic HfO₂", "note": "It lies on site 2 of O's 2 kinds (3 Hf at a mean 2.08 Å in the crystal). +2 is never the stable charge. Its own record has further notes. In P_O(+2), P has left its site. In P_O(+1), P has left its site.", "HSE06": 0.98, "DD-r²SCAN": 1.01, "HISS": 1.04, "r²SCAN": 0.92}, {"member": "P_N in β-Si₃N₄", "note": "It lies on site 1 of N's 2 kinds (3 Si at a mean 1.73 Å in the crystal). +1 is never the stable charge. Its own record has further notes.", "HSE06": 1.84, "DD-r²SCAN": 1.96, "HISS": 2.07, "r²SCAN": 1.7}, {"member": "P_O in rock-salt MgO", "note": "+2 is never the stable charge. Its own record has further notes.", "HSE06": 2.54, "DD-r²SCAN": 2.76, "HISS": 2.84, "r²SCAN": 2.26}, {"member": "P_O in α-Al₂O₃", "note": "+2 is never the stable charge. Its own record has further notes.", "HSE06": 1.48, "DD-r²SCAN": 1.57, "HISS": 1.58, "r²SCAN": 1.42}]}, {"quantity": "the classical barrier to capturing an electron, in eV, where the level is in the gap and the curves give one under 2.5", "methods_and_checks": ["DFT, in supercells of 120 to 224 sites, with the screened hybrid HSE06, r²SCAN with 1/ε∞ of exact exchange (DD-r²SCAN), the middle-range hybrid HISS and plain r²SCAN. Each has its own band edges and its own curves, along the line between the two charges' minima. A small v is a vacancy. These missed their lab check: half of 16 in HSE06 were 0.12 to 2.3 eV where the measured activation energy is under 0.09, so a high one doesn't show that the real capture is slow."], "members": [{"member": "P_O in wurtzite ZnO", "note": "+2 is never the stable charge. +1 is never the stable charge.", "r²SCAN": 0.02}, {"member": "P_O in bixbyite In₂O₃", "note": "+2 is never the stable charge. Its own record has further notes. In P_O(+2), P has left its site.", "HSE06": 0.01, "DD-r²SCAN": 0.08, "HISS": 0.07, "r²SCAN": 0.0}, {"member": "P_O in crystalline InGaZnO₄, with Ga and Zn ordered in rows", "note": "It lies on site 3 of O's 4 kinds (2 Ga and 2 Zn at a mean 2.03 Å in the crystal). +2 is never the stable charge."}, {"member": "P_S in zinc-blende ZnS", "note": "+2 is never the stable charge. HSE06's is over 2.5."}, {"member": "P_N in wurtzite AlN", "note": "Its own record has further notes."}, {"member": "P_O in monoclinic HfO₂", "note": "It lies on site 2 of O's 2 kinds (3 Hf at a mean 2.08 Å in the crystal). +2 is never the stable charge. Its own record has further notes. In P_O(+2), P has left its site. In P_O(+1), P has left its site."}, {"member": "P_N in β-Si₃N₄", "note": "It lies on site 1 of N's 2 kinds (3 Si at a mean 1.73 Å in the crystal). +1 is never the stable charge. Its own record has further notes. HSE06's is over 2.5."}, {"member": "P_O in rock-salt MgO", "note": "+2 is never the stable charge. Its own record has further notes."}, {"member": "P_O in α-Al₂O₃", "note": "+2 is never the stable charge. Its own record has further notes."}]}, {"quantity": "the classical barrier to capturing a hole, in eV, where the level is in the gap and the curves give one under 2.5", "methods_and_checks": ["DFT, in supercells of 120 to 224 sites, with the screened hybrid HSE06, r²SCAN with 1/ε∞ of exact exchange (DD-r²SCAN), the middle-range hybrid HISS and plain r²SCAN. Each has its own band edges and its own curves, along the line between the two charges' minima. A small v is a vacancy. These missed their lab check: half of 16 in HSE06 were 0.12 to 2.3 eV where the measured activation energy is under 0.09, so a high one doesn't show that the real capture is slow."], "members": [{"member": "P_O in wurtzite ZnO", "note": "+2 is never the stable charge. +1 is never the stable charge. HSE06's, DD-r²SCAN's and HISS's rest on an extended curve.", "HSE06": 0.03, "r²SCAN": 0.07}, {"member": "P_O in bixbyite In₂O₃", "note": "+2 is never the stable charge. Its own record has further notes. In P_O(+2), P has left its site. DD-r²SCAN's and HISS's rest on an extended curve.", "HSE06": 0.22, "DD-r²SCAN": 0.55, "HISS": 0.44, "r²SCAN": 0.02}, {"member": "P_O in crystalline InGaZnO₄, with Ga and Zn ordered in rows", "note": "It lies on site 3 of O's 4 kinds (2 Ga and 2 Zn at a mean 2.03 Å in the crystal). +2 is never the stable charge."}, {"member": "P_S in zinc-blende ZnS", "note": "+2 is never the stable charge. DD-r²SCAN's rests on an extended curve.", "DD-r²SCAN": 0.05, "HISS": 0.06}, {"member": "P_N in wurtzite AlN", "note": "Its own record has further notes.", "DD-r²SCAN": 0.07}, {"member": "P_O in monoclinic HfO₂", "note": "It lies on site 2 of O's 2 kinds (3 Hf at a mean 2.08 Å in the crystal). +2 is never the stable charge. Its own record has further notes. In P_O(+2), P has left its site. In P_O(+1), P has left its site. DD-r²SCAN's and HISS's rest on an extended curve."}, {"member": "P_N in β-Si₃N₄", "note": "It lies on site 1 of N's 2 kinds (3 Si at a mean 1.73 Å in the crystal). +1 is never the stable charge. Its own record has further notes.", "HSE06": 0.0, "DD-r²SCAN": 0.08, "HISS": 0.03}, {"member": "P_O in rock-salt MgO", "note": "+2 is never the stable charge. Its own record has further notes.", "HSE06": 0.0}, {"member": "P_O in α-Al₂O₃", "note": "+2 is never the stable charge. Its own record has further notes. HSE06's, DD-r²SCAN's and HISS's rest on an extended curve."}]}]}